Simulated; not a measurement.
{"formula": "ScGa3N4", "space_group": "Cm", "property": "band gap's change with temperature", "method": {"name": "the non-adiabatic theory of Allen, Heine and Cardona, with r²SCAN's electrons and harmonic phonons from displaced atoms in a supercell, and a learned potential's thermal expansion", "program": "VASP 6.6.1, with our DFT code for the Born charges, the electronic permittivity and the expansion's effect on the gap; UPET 0.3.1 for the learned potentials; phonopy 4.13.0 to test the phonons; and our own scripts for the force constants, the longest polar waves, Fröhlich's estimate and the expansion", "known_error": "In our tests on tetrahedral group IV, III–V and II–VI semiconductors, 12 slopes near 300 K were typically 12% off measurement, mostly too gentle, and 15 zero-point shifts 40% off (most against the values in Miglio et al., arXiv:2011.12765), mostly too large in size, but other crystals may err far more: in LiH the method missed nearly all of the gap's measured fall from 0 to 300 K."}, "notes": ["Each shift, and each change of the cell, is from the static crystal, whose atoms are at rest. A band edge's shift is positive upward in energy. The edges' wave vectors are the ground state's, and a real or warm crystal may order its valleys otherwise. Excitons, spin–orbit coupling and the phonons' anharmonicity are left out.", "The thermal expansion is by the quasi-harmonic approximation to first order, in the learned potential PET-OMAD, on a structure that the potential relaxed and DFT didn't. Its strains are put on the cell that is given, and DFT gives their effect on the gap.", "Such potentials' expansions are typically 10 to 20% off measurement, and sometimes far more, and they often err on which axis expands more.", "The phonons were calculated in one supercell, of 64 atoms and with one wave vector for its electrons, and interpolated to a mesh of 22×22×16, with a correction for longer polar waves.", "A broadening of the levels by 20 meV leaves the polar phonons' part of the slope unsure by about 20%, and usually too steep.", "The interpolation has the atoms' dipoles but not their quadrupoles, which overstates the piezoelectric coupling to sound, and can steepen the gap's fall by a few hundredths of a meV/K.", "Fröhlich's binding, αħω, is what the field of the polar phonons alone would give a carrier at its band edge, and is only for comparison. Its mass is the square of the mean of √m over directions and over the edge's bands, a polar phonon's energy from the edge.", "A band edge's k is in the reciprocal vectors of the cell that is given.", "The gap at 300 K is the ground state's gap plus the shift, so it has that gap's error.", "The remaining notes are on the crystal's structure and ground state.", "The gap in r²SCAN is typically 20 to 30% too narrow, by our tests."], "values": {"slope_at_300_K_meV_per_K": -0.52, "zero_point_shift_meV": -275, "shift_at_300_K_meV": -366, "change_from_0_to_300_K_meV": -91, "band_gap_at_300_K_in_r²SCAN_eV": 2.21, "by_vibrations_at_a_fixed_lattice": {"slope_at_300_K_meV_per_K": -0.44, "zero_point_shift_meV": -227, "shift_at_300_K_meV": -308}, "by_thermal_expansion": {"slope_at_300_K_meV_per_K": -0.08, "zero_point_shift_meV": -48, "shift_at_300_K_meV": -58}, "valence_edge_at_a_fixed_lattice": {"at": "the zone-boundary point k = (0, 0, 0.5)", "slope_at_300_K_meV_per_K": 0.24, "zero_point_shift_meV": 138, "shift_at_300_K_meV": 183}, "conduction_edge_at_a_fixed_lattice": {"at": "Γ", "slope_at_300_K_meV_per_K": -0.2, "zero_point_shift_meV": -89, "shift_at_300_K_meV": -125}, "frohlich_coupling": {"hole": 1.3, "electron": 0.47}, "frohlich_binding_meV": {"hole": 121, "electron": 42}, "frohlich_mass_m_e": {"hole": 1.8, "electron": 0.22}, "mean_electronic_permittivity": 5.8, "mean_static_permittivity": 10.9, "mean_polar_phonon_meV": 90, "mean_phonon_meV": 50, "rms_displacement_along_one_axis_pm": {"N": {"0 K": 5.1, "300 K": 6.9}, "Sc": {"0 K": 4.0, "300 K": 6.7}, "Ga": {"0 K": 3.6, "300 K": 6.4}}, "volume_change_in_a_learned_potential_percent": {"0 K": 0.74, "300 K": 0.89}, "axes_change_at_300_K_in_a_learned_potential_percent": {"a": 0.3, "b": 0.28, "c": 0.34}}, "structure": {"cell": {"a": 11.922, "b": 3.263, "c": 5.664, "beta": 118.33}, "sites": [["Sc", "2a", 0, 0, 0], ["Ga", "2a", 0.2433, 0, 0.9038], ["Ga", "2a", 0.4974, 0, 0.4916], ["Ga", "2a", 0.7493, 0, 0.4161], ["N", "2a", 0.057, 0, 0.7067], ["N", "2a", 0.3067, 0, 0.3015], ["N", "2a", 0.5645, 0, 0.242], ["N", "2a", 0.8014, 0, 0.8011]], "relaxed_in": "r²SCAN", "starting_structure": "an ordered model of a disordered alloy, made by putting other elements into a structure from the Materials Project or the Crystallography Open Database and relaxing it with the learned potential PET-OMat"}, "ground_state": {"method": "r²SCAN", "program": "our DFT code", "energy_above_hull_meV_per_atom": 135, "band_gap_eV": 2.58, "magnetic_order": "none"}, "notes_on_the_results": {"notes": ["A second learned potential, PET-MAD, gives its own expansion, likewise of a structure that it relaxed, which moves the gap by −44 meV at 0 K and −53 meV at 300 K, with a slope of −0.076 meV/K.", "Halving that mesh moves the shifts at 0 and 300 K by 7 and 0 meV, and the slope by 0.03 meV/K.", "In VASP's runs for the vibrations, the gap between the wave vectors of the ground state's edges is 2.56 eV before any shift."]}, "run_times": {"this_property": ["Our DFT code, r²SCAN single point, 8 runs (8 atoms): from 7 s (160 k-points) to 13 s (384 k-points) on 4 vCPUs (AMD EPYC), summing to 92 s.", "Our DFT code, r²SCAN DFPT permittivity and Born charges with their ground state (8 atoms, 160 k-points, further k-points of its own for the field's response): 51 s on 4 vCPUs (Intel Xeon 6975P-C).", "The learned potential PET-OMAD, relaxation, and quasi-harmonic phonons in supercells (8-atom unit cell): 65 s on 4 vCPUs (AMD EPYC).", "Our DFT code, r²SCAN single point with band energies, 7 runs (8 atoms, 96 k-points, bands at 85 k-points): 8 to 11 s each on 4 vCPUs (AMD EPYC), summing to 66 s.", "The learned potential PET-MAD, relaxation, and quasi-harmonic phonons in supercells (8-atom unit cell): 78 s on 4 vCPUs (AMD EPYC)."]}}